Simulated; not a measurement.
{"formula": "Ba3NiRu2O9", "space_group": "P6_3/mmc", "property": "Raman spectrum", "method": {"name": "harmonic modes at Γ, from force constants by displacements in r²SCAN+U", "program": "The DFT code, with our own scripts for the modes and their symmetries", "known_error": "In our tests on 11 magnets with a gap, ten of them with a U, half of 62 measured Raman lines were met within 1.2%, and nine in ten within 3.8%."}, "notes": ["Only a few kinds of bond are examined in naming a mode's motion, so it may also stretch others.", "At third order the DFT code takes a magnet only in a GGA without a U, whose gap is usually far too narrow, and the response may then be several times too large.", "The magnetic order has less symmetry than the atoms, and the modes are averaged over its domains, so any splitting that it causes is left out.", "Scattering by magnons is left out.", "The remaining notes are on the crystal's structure and ground state.", "A non-collinear magnetic order, of which none was calculated, may be lower.", "r²SCAN+U can choose the wrong magnetic order, or give one to a crystal that really has none."], "caution": "The crystal's structure or ground state is in some doubt; see the notes after the results.", "values": {"lines_allowed_by_symmetry": 19, "strongest_line_cm-1": null, "strongest_line_percent_of_area": null, "strongest_line_efficiency_1e-9_per_cm_per_sr": null, "total_efficiency_1e-9_per_cm_per_sr": null, "lines": [{"frequency_cm-1": 63, "symmetry": "E2g", "kinetic_energy_and_motion": "Ba 66%, Ru 21%"}, {"frequency_cm-1": 82, "symmetry": "E1g", "kinetic_energy_and_motion": "Ba 44%, O 37%, Ru 19%"}, {"frequency_cm-1": 97, "symmetry": "A1g", "kinetic_energy_and_motion": "Ba 99%"}, {"frequency_cm-1": 115, "symmetry": "E2g", "kinetic_energy_and_motion": "Ba 99%"}, {"frequency_cm-1": 124, "symmetry": "E1g", "kinetic_energy_and_motion": "Ba 55%, O 36%"}, {"frequency_cm-1": 141, "symmetry": "E2g", "kinetic_energy_and_motion": "O 39%, Ba 32%, Ru 28%"}, {"frequency_cm-1": 180, "symmetry": "E2g", "kinetic_energy_and_motion": "O 86%"}, {"frequency_cm-1": 243, "symmetry": "A1g", "kinetic_energy_and_motion": "Ru 76%, O 24%"}, {"frequency_cm-1": 253, "symmetry": "E1g", "kinetic_energy_and_motion": "Ru 59%, O 40%"}, {"frequency_cm-1": 332, "symmetry": "E1g", "kinetic_energy_and_motion": "O 96%"}, {"frequency_cm-1": 334, "symmetry": "E2g", "kinetic_energy_and_motion": "O 98%"}, {"frequency_cm-1": 369, "symmetry": "A1g", "kinetic_energy_and_motion": "O 92%"}, {"frequency_cm-1": 389, "symmetry": "E2g", "kinetic_energy_and_motion": "O 88%"}, {"frequency_cm-1": 421, "symmetry": "E1g", "kinetic_energy_and_motion": "O 99%; stretches Ru–O"}, {"frequency_cm-1": 500, "symmetry": "E2g", "kinetic_energy_and_motion": "O 88%; stretches Ru–O"}, {"frequency_cm-1": 583, "symmetry": "E1g", "kinetic_energy_and_motion": "O 92%; stretches Ru–O"}, {"frequency_cm-1": 587, "symmetry": "A1g", "kinetic_energy_and_motion": "O 90%; stretches Ru–O"}, {"frequency_cm-1": 593, "symmetry": "E2g", "kinetic_energy_and_motion": "O 87%; stretches Ru–O"}, {"frequency_cm-1": 749, "symmetry": "A1g", "kinetic_energy_and_motion": "O 95%; stretches Ru–O"}], "optical_modes_by_where_symmetry_allows_them": {"Raman": "5A1g + 6E1g + 8E2g", "infrared": "6A2u + 8E1u", "neither Raman nor infrared": "A1u + 2A2g + 6B1g + 2B1u + B2g + 6B2u + 7E2u"}}, "structure": {"cell": {"a": 5.757, "c": 14.155}, "sites": [["Ba", "2b", 0, 0, 0.25], ["Ba", "4f", "1/3", "2/3", 0.0889], ["Ni", "2a", 0, 0, 0], ["Ru", "4f", "1/3", "2/3", 0.6538], ["O", "6h", 0.5163, 0.0326, 0.25], ["O", "12k", 0.1708, 0.3416, 0.5832]], "relaxed_in": "r²SCAN+U (U = 2.4 eV on Ni)", "starting_structure": "a calculated one from the Materials Project"}, "ground_state": {"method": "r²SCAN+U", "program": "dft", "energy_above_hull_meV_per_atom": 0, "magnetic_order": "antiferromagnetic"}, "notes_on_the_results": {"notes": ["The run for the Raman lines' strengths gave no result.", "A separate calculation of its harmonic spectrum, by frozen waves, found no imaginary mode at its own wavevectors.", "The remaining notes are on the crystal's structure and ground state.", "In its magnetic order, a distortion shifts atoms by up to 0.05 Å, which is averaged out in the structure that is given.", "The crystal has moments on Ru, which has no U, and in our tests on such compounds the gap in r²SCAN+U was typically a third of HSE06's.", "The ground state leaves out spin–orbit coupling, which is strong on Ru, and can change or remove the moments, and with them the order and any gap."]}, "run_times": {"this_property": ["r²SCAN+U finite-difference Γ-point phonons with their ground state (60 atoms, 36 k-points, spin-polarised): 3.6 h on 16 vCPUs (AMD EPYC).", "PBEsol single point (60 atoms, 12 k-points, spin-polarised): 42 s on 4 vCPUs (AMD EPYC).", "PBEsol DFPT Raman tensors and χ⁽²⁾ with their ground state, stopped by an error (60 atoms, 24 k-points, spin-polarised): 72 min on 16 vCPUs (AMD EPYC).", "Together these used 76 vCPU-hours."]}}